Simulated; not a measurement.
{"material": "amorphous Al₈₆Mg₁₄ oxide", "nominal_atomic_percent": {"Al": 35.39, "Mg": 5.76, "O": 58.85}, "how_its_cells_were_made": "The learned potential PET-MAD-S 1.6 cooled 6 melts of about 102 atoms (starting temperature 3100 to 3500 K) at 68 to 77 K/ps, with its pressure corrected to DFT's, to 45% of their starting temperature, and then to 300 K in a few ps. VASP, in r²SCAN+rVV10 without spin, then relaxed each glass's atoms and volume at 0 K. Springs kept the hot anions from pairing. So fast a quench leaves more disorder than a real glass has, and the composition may really crystallise or unmix.", "cell": "Number 5 of 6. One cell's values scatter about the glass's.", "atoms_in_the_cell": {"Al": 36, "Mg": 5, "O": 59}, "structure": {"method": "A learned potential's quench, last relaxed in r²SCAN+rVV10 by our DFT code.", "cubic_cell_side_angstrom": 10.238, "positions_angstrom": {"Al": [[5.06, 10.11, 5.67], [3.41, 0.82, 7.36], [10.0, 8.34, 2.02], [2.44, 7.83, 6.61], [6.45, 4.77, 8.6], [5.19, 1.89, 9.64], [3.85, 6.85, 8.59], [6.31, 7.28, 6.81], [8.71, 6.69, 3.6], [1.75, 9.43, 9.58], [9.65, 7.58, 6.4], [1.85, 6.61, 0.71], [0.18, 0.24, 7.42], [0.7, 3.22, 6.03], [7.84, 3.27, 0.33], [3.35, 4.65, 2.97], [7.72, 0.08, 0.38], [6.6, 4.44, 3.05], [10.14, 1.2, 1.19], [2.53, 9.11, 3.68], [0.85, 3.04, 3.05], [3.63, 1.78, 4.03], [6.09, 9.31, 8.48], [9.17, 8.1, 9.4], [3.37, 3.75, 8.14], [7.32, 9.7, 3.42], [4.2, 8.18, 1.08], [8.46, 2.83, 7.83], [1.59, 4.11, 0.46], [10.15, 0.35, 4.41], [7.92, 4.87, 6.07], [5.98, 1.85, 2.25], [4.23, 5.51, 5.69], [5.96, 2.84, 5.66], [7.91, 0.17, 6.22], [7.23, 6.83, 1.07]], "Mg": [[1.2, 5.97, 4.34], [5.1, 7.61, 3.62], [3.09, 0.81, 1.22], [10.1, 5.2, 8.38], [4.71, 4.87, 0.38]], "O": [[5.42, 7.63, 8.33], [3.39, 7.96, 2.65], [9.65, 9.36, 6.18], [9.28, 9.84, 1.3], [8.32, 8.32, 3.18], [0.43, 3.16, 1.32], [8.8, 1.17, 7.49], [8.6, 1.68, 0.24], [4.13, 2.12, 8.27], [3.18, 0.4, 3.11], [7.04, 4.08, 4.73], [1.81, 3.72, 7.29], [4.64, 5.04, 8.55], [0.77, 9.24, 3.56], [6.65, 5.6, 10.22], [2.45, 8.07, 8.39], [2.67, 3.02, 3.24], [8.68, 6.4, 5.34], [7.51, 5.86, 2.64], [0.01, 9.39, 8.87], [3.13, 5.65, 4.34], [4.98, 4.78, 2.41], [9.41, 6.99, 8.03], [1.05, 5.52, 9.82], [0.58, 4.05, 4.45], [1.0, 7.12, 5.91], [3.19, 8.8, 5.32], [2.17, 5.2, 1.82], [4.69, 1.91, 1.09], [1.87, 0.37, 7.93], [6.25, 0.55, 9.47], [7.18, 3.17, 1.99], [3.38, 6.38, 6.92], [8.35, 0.41, 4.5], [7.06, 8.92, 6.83], [3.07, 3.69, 9.95], [3.58, 9.5, 0.13], [7.57, 8.86, 9.52], [5.55, 6.66, 5.33], [0.11, 1.48, 3.03], [6.38, 1.13, 6.02], [3.72, 1.17, 5.65], [7.13, 5.84, 7.34], [5.81, 9.33, 4.28], [5.84, 7.8, 1.63], [5.33, 2.28, 3.83], [4.52, 3.84, 6.05], [1.39, 0.73, 0.38], [1.18, 8.19, 0.78], [6.82, 0.35, 1.98], [3.62, 6.71, 0.16], [8.92, 7.28, 0.73], [6.28, 3.26, 9.67], [4.69, 9.85, 7.4], [0.08, 6.72, 2.96], [9.41, 3.96, 6.72], [8.73, 3.95, 9.19], [0.55, 1.44, 5.77], [6.96, 3.45, 7.16]]}}, "density": {"method": "The volume that VASP's r²SCAN+rVV10 gave after the learned potential's quench.", "known_error": "It was 4% from the measured density (root mean square) in 45 oxide glasses and dense films.", "g_per_cm3": 3.15}, "thermal_conductivity": {"method": "Calculated by the harmonic theory of Allen and Feldman, in r²SCAN+rVV10 without spin, by our plane-wave PAW DFT code. That relaxed the cell's atoms again at its volume, to 0.003 eV/Å, and found its force constants by perturbation theory, at 500 eV and Γ. They were interpolated to 4×4×4 wavevectors, with the long-ranged forces of the Born charges. A mode's diffusivity sums its couplings to the others by the heat flux, and we gave that sum's delta function a Gaussian's standard deviation of 1.5 meV, which is four spacings of the lower half of the modes. The modes have Bose–Einstein statistics, and the structure is frozen at every temperature. Anharmonicity, the long free paths of sound waves, any electrons' heat and a film's interfaces are left out.", "known_error": "It usually reads low, and it failed its check on films. For about 55 bulk oxide glasses at room temperature, it gave a median 0.8 of the measured value, and 0.65 to 1.1 for eight in ten. About a quarter of those were measured as diffusivities, which we multiplied by our own heat capacities. For 19 oxide and nitride films the median was 0.8 too, but that range was 0.5 to 1.6, and it predicted the changes between one laboratory's films no better than assuming none. In–Zn and In–Ga–Zn oxides read 0.45 to 0.75, and no oxide of Hf or Zr could be checked. Other temperatures are nearly unchecked, and the cold values can be much lower still, as Si₃N₄'s was at 100 K.", "cautions": ["Some of these results are doubtful; see the notes after them."], "at_300_k_w_per_m_k": 1.58, "along_x_y_and_z_at_300_k_w_per_m_k": [1.56, 1.53, 1.67], "by_temperature_w_per_m_k": {"100 K": 0.617, "150 K": 0.975, "200 K": 1.25, "250 K": 1.44, "300 K": 1.58, "400 K": 1.77, "500 K": 1.87, "600 K": 1.94}, "notes_on_the_results": {"cautions": ["In this cell, halving or doubling the Gaussian changes the value at 100 K by 12%."]}}, "dielectric_response": {"method": "Perturbation theory in r²SCAN+rVV10 by our DFT code, on a shifted 2×2×2 mesh, with the ions' part from the harmonic modes at Γ. One soft mode can dominate that part in a cell.", "known_error": "These weren't themselves checked against measurements. In 356 oxide cells both constants were a median 2% above those of a method in VASP, whose static constant erred by about 25% against measured oxides. That one was 1.6 to 1.8 times too high for five of nine films with much La or Zr, and only 0.4 to 0.6 of the four highest measured constants, those of Nb₂O₅, SrTa₂O₆, LaLuO₃ and a bismuth borate.", "electronic_dielectric_constant": 2.84, "static_dielectric_constant": 11.4, "mean_born_charges_e": {"Al": 2.74, "Mg": 2.04, "O": -1.84}}, "run_times": ["r²SCAN+rVV10 relaxation, perturbation theory with a field and Allen–Feldman sums in our DFT code (100 atoms): 317 s on 16 vCPUs (AMD EPYC)."]}